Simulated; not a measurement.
{"step": "CH3CCH2* → CH3CCH* + H*", "face": "Mo(110)", "about": "Part of a network of reactions for the thermal atomic layer deposition of Mo on itself. The slab was cut from the crystal at rev-vdW-DF2's lattice (a = 3.149 Å), and is 6.7 Å thick, with its lowest 50% of atoms held. In rev-vdW-DF2's tests of this slab with Cl, CO and an adatom, a finer k-mesh than the energies' moved an energy of adsorption by up to 0.03 eV (1.5%), a wider cell (where the site was the same) by 0.02 eV (0.8%), and more held layers by 0.02 eV (0.9%), where the percentages are of those energies' mean size. ", "method": "Plane-wave PAW DFT in our DFT code. rev-vdW-DF2 made the structures and vibrations, from starts that learned potentials proposed, and r²SCAN+rVV10, optB88-vdW and RPBE are single points on those structures. optB88-vdW is close kin to rev-vdW-DF2, so their agreement shows little, and RPBE has no dispersion, so it binds large fragments too weakly. A star marks what is adsorbed. Each fragment is alone in its cell on a clean face, where a film that grows is crowded and rough. Energies are electronic, with no zero-point energy unless they say so. The slab is Mo64, with its lowest 32 atoms held, in a cell of 1.12 nm² by 22.5 Å, with a dipole correction. Its k-mesh is 2×2 shifted for structures and 3×3 for energies, which are extrapolated from a Gaussian smearing of 0.2 eV. Each energy had a search for lower electronic states. rev-vdW-DF2's also tested for a magnet, and the other methods have spin only where it found one. Wavenumbers are with the slab held still, so by the reduced mass the stretch of a bond to one of its atoms is too low, by up to about half where that atom is much the lighter. Reactants and products are each at their lowest found, and apart, from runs that aren't among those timed here. Atoms count as bonded within 1.22 times the sum of their covalent radii plus 0.1 Å, and hollows of different stacking aren't told apart.", "search": "The learned potential PET-MAD began 18 scans and 40 guesses with the bonds half made, and refined the lowest, which it also tried at 24 other places. Another learned potential climbed from 32 copies of the lowest tops. DFT tried 4 of the lowest paths, and a lower one may exist. Moves between sites and conformers are taken to be faster than the step. One calculator jumped between all these structures, which is the likely cause of any warning on its trajectory's energy.", "known_errors": ["Against 15 barriers of small molecules on Ru, Rh, Ir and NiAl, derived from measurements (three are those of functionals that match molecular beams, one of them RPBE), the mean absolute error was 0.41 eV (46% of the mean size) in rev-vdW-DF2, 0.50 (55%) in r²SCAN+rVV10, 0.35 (39%) in optB88-vdW and 0.16 (18%) in RPBE. On average rev-vdW-DF2 put the 7 from the gas 0.56 eV (77%) too low, the 5 splittings on the surface 0.29 eV (31%) too low and the 3 recombinations 0.28 eV (22%) too high. In rev-vdW-DF2, 29 differences between them of over 0.2 eV (0.87 on average) were 58% off, and 86% had the right sign. So rev-vdW-DF2 missed our pass mark (0.2 eV and 25%, with differences under 50% off and 85% right in sign). RPBE met it. Trends between faces are barely tested. No measured case had a halogen, a precursor or a large ligand, or was on Mo or a silicide.", "A random 162 steps were searched again on PET-MAD alone, about three times as hard and from another seed. In rev-vdW-DF2 its top was over 0.1 eV lower (about 14% of a typical barrier) in 24, and that much higher in 11. Only 10 of the lower ones were converged saddles that lead to the products, and those were at most 0.5 eV lower.", "As a test of the program alone, VASP made r²SCAN+rVV10 single points on the same structures for 1099 steps of smaller fragments without spin. Its barriers differed from our DFT code's by a mean 0.004 eV (0.6% of their mean size), and by at most 0.03."], "outcome": "On the lowest proposed path DFT found no saddle, and its start relaxed straight to the products. The top is no stationary point: DFT relaxed it with its reacting coordinates held where PET-MAD's path was highest, and with springs on any other bond within the adsorbate that was about to part.", "top_above_the_reactants_eV": {"rev-vdW-DF2": -0.04, "r²SCAN+rVV10": -0.07, "optB88-vdW": -0.02, "RPBE": -0.08, "range": "0.06 eV, of values near zero (0.05 eV without RPBE)"}, "reaction_energy_eV": {"rev-vdW-DF2": -1.18, "r²SCAN+rVV10": -1.29, "optB88-vdW": -1.18, "RPBE": -1.21, "range": "0.11 eV, 9% of their mean size (0.11 eV without RPBE)", "signs": "agree"}, "rates": {"about": "By transition-state theory, at kT/h over the highest in free energy of the top and the two sides, with no tunnelling, diffusion or count of equivalent paths. Where two fragments meet, a constant is per site, and is to be multiplied by both coverages. The adsorbate's atoms vibrate harmonically on a rigid slab, with imaginary modes and those under 50 cm⁻¹ raised to that, which understates the entropy of what is loosely bound.", "°C": [200, 300, 400], "forward": "In every method its free energy only falls, so it's at the theory's ceiling of kT/h, about 1e13 per s.", "backward": {"rev-vdW-DF2_zero_point_change_to_the_top_eV": 0.01, "rev-vdW-DF2_prefactor_over_the_top_at_300_°C_per_s": "5.8e+12", "log10_rate_constant_per_s": {"rev-vdW-DF2": [-0.2, 2.2, 3.9], "r²SCAN+rVV10": [-1.4, 1.2, 3.1], "optB88-vdW": [-0.2, 2.2, 3.9], "RPBE": [-0.5, 1.9, 3.7], "range": [1.2, 1.0, 0.8], "range_without_RPBE": [1.2, 1.0, 0.8]}}}, "in_rev-vdW-DF2": {"apart": {"CH3CCH2*": "C to 2 Mo; H to 1 Mo; C to 3 Mo; C to 1 Mo", "CH3CCH*": "C to 3 Mo (×2)", "H*": "H to 3 Mo"}, "along_the_path": {"top": {"eV_against_the_top_on_the_structures_mesh": 0.0, "parting_C1–H3_Å": 1.29, "bonded": "C to 3 Mo (×2); H to 2 Mo"}, "after": {"eV_against_the_top_on_the_structures_mesh": -1.2, "parting_C1–H3_Å": 3.2, "bonded": "C to 3 Mo (×2); H to 3 Mo"}}, "at_the_top": {"bonds_to_the_slab_Å": {"C1–Mo(s)": [2.29, 2.32, 2.39], "H3–Mo(s)": [1.97, 2.11], "C4–Mo(s)": [2.16, 2.28, 2.33]}, "own_bonds_Å": {"C1–H2": 1.1, "C1–H3": 1.29, "C1–C4": 1.46, "C4–C5": 1.52, "C5–H6": 1.1, "C5–H7": 1.11, "C5–H8": 1.1}, "bader_charge_e": -1.08, "bader_charges_e": {"C1": -0.5, "H2": 0.06, "H3": -0.1, "C4": -0.59, "C5": 0.01, "H6": 0.02, "H7": -0.0, "H8": 0.02}, "work_function_eV": {"clean": 4.84, "with_it": 4.37}, "d_band_centre_of_the_bonded_atoms_when_clean_eV": -0.21, "largest_move_of_a_slab_atom_Å": 0.12, "wavenumbers_cm-1": "111 134 187 201 251 359 375 441 594 863 893 956 971 1103 1128 1224 1338 1402 1412 1432 2887 2936 2945 2980", "structure_Å": "C1 0.00 0.00 1.67; H2 0.44 -0.08 2.68; H3 -0.20 -1.26 1.48; C4 -1.18 0.85 1.59; C5 -1.82 1.34 2.88; H6 -2.18 0.49 3.48; H7 -2.68 2.01 2.69; H8 -1.09 1.92 3.47; Mo(s) -1.56 -0.90 0.10; Mo(s) 1.30 -0.92 0.04; Mo(s) 0.32 1.64 0.07; Mo(s) -2.44 1.69 0.05"}}, "notes": ["Another path has a saddle in rev-vdW-DF2, at +0.86 eV from this top.", "In rev-vdW-DF2, r²SCAN+rVV10, RPBE the top lies below the reactants or the products, so the barrier is only the rise to the higher of those."], "run_times": ["a search for a fragment's poses with the learned potential PET-MAD (72 atoms): 437 s on 16 vCPUs (AMD EPYC).", "a search for a step's saddles with the learned potential PET-MAD (72 atoms): 677 s on 16 vCPUs (AMD EPYC).", "rev-vdW-DF2 search for a saddle and its ends in our DFT code, with the learned potential PET-MAD choosing the steps, 2 runs (72 atoms): 539 to 1,174 s each on 16 vCPUs (AMD EPYC).", "rev-vdW-DF2 relaxation of a slab in our DFT code (64 atoms): 29 s on 16 vCPUs (AMD EPYC).", "rev-vdW-DF2 single point on a slab in our DFT code, with a search for lower electronic states, 3 runs (64 to 72 atoms): 19 to 271 s each on 16 vCPUs (AMD EPYC).", "r²SCAN+rVV10 single point on a slab in our DFT code, with a search for lower electronic states, 2 runs (64 to 72 atoms): 123 to 177 s each on 16 vCPUs (AMD EPYC).", "optB88-vdW single point on a slab in our DFT code, with a search for lower electronic states, 2 runs (64 to 72 atoms): 37 to 52 s each on 16 vCPUs (AMD EPYC).", "RPBE single point on a slab in our DFT code, with a search for lower electronic states, 2 runs (64 to 72 atoms): 32 to 45 s each on 16 vCPUs (AMD EPYC).", "searches for saddles and their ends with a learned potential, and not DFT (72 atoms): 26 s on one shared H100.", "rev-vdW-DF2 force constants of an adsorbate by finite differences in our DFT code, 2 runs (72 atoms): 353 to 466 s each on 16 vCPUs (AMD EPYC)."]}